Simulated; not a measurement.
{"material": "amorphous Al₂Si₂O₇ on Si", "family": "amorphous insulators on silicon, germanium and other cubic channels", "design": {"channel": "Si", "host": "Si", "guest": "Al", "share": 0.5, "nitrogen": 0}, "what": "one periodic stack of amorphous Al₂Si₂O₇ and Si(001), with two interfaces", "formula": "Al24O100Si112", "method": "A stack is periodic, with two abrupt interfaces on Si(001), and has no native oxide, interlayer, hydrogen or fixed charge. The insulator has just enough extra anions to take the electrons of the faces' cut bonds. The insulator was melted and quenched between the faces by the learned potential PET-MAD, with every mass set to 25 u, under restraints that keep the channel whole, its back bonds free of anions, the anions apart and the film unpolarised. Then r²SCAN relaxed it for up to about eight steps at one k-point, with the channel's inner planes held, and lined up the two sides by the potentials at their atoms. The insulator's edges are medians over 6 cells of the glass alone, which PET-MAD quenched and r²SCAN relaxed. They are from PBE0 with 1/ε∞ of exact exchange, in one snapshot of PET-MAD's zero-point and 300 K vibrations. The channel's edges are HSE06's at r²SCAN's lattice, with the valence edge raised as spin–orbit coupling raises r²SCAN's. The code is our DFT code, but for the channel's lattice and spin–orbit shift and the glass's ε∞, which are VASP's.", "check_against_measurements": {"summary": "This method failed its check, against internal photoemission from one group on 12 channels and photoemission from seven groups on silicon. Between channels, a change in the insulator's conduction edge over the channel's valence edge was 0.68 eV off (root mean square), where 0.5 was allowed and predicting no change gives 0.70. A change of insulator was 0.69 eV off for electrons, against 0.64, and 0.87 for holes, against 0.92. Without silica, both were about twice as far off as predicting no change. Against internal photoemission, the conduction edges of insulators other than silica lay 0.5 eV too low on silicon, on average, and 0.5 eV too high on germanium. Barriers for holes were 0.7 eV too high on average, and Al₂O₃'s and HfO₂'s on silicon 0.9 to 2.3 eV too high. Nine of the alloy channels weren't compared, SiGe among them. The channel's gap, which the barrier for electrons subtracts, is unchecked, as are the density, the permittivity and the bonds.", "properties": {}}, "caveats": ["The potential feels no long-range field, and it sets where the ions near the interface end up, and so the interface's dipole. Melting eight pairs again in r²SCAN moved their mean barriers by up to 0.7 eV, and the standard errors leave that out.", "A stack has a gap if r²SCAN gives it over 0.3 eV at its one k-point. The others are averaged in, and the mean is unsound if they are the majority.", "By our own rule, a cell is partly crystallised if its cations' strongest Bragg peak is over half a perfect crystal's. Glassy ones have 0.15 to 0.4 of it, and some lie between.", "The hybrid's gaps of these glasses can miss those of real films by about 2 eV either way. Silica's is 9.9 eV against a measured 8.9 (Afanas'ev and Stesmans, 2000)."], "against_photoemission": "This very pair wasn't compared. In the check's Al₂O₃ on Si, the insulator's conduction edge over the channel's valence edge is 1.37 eV below the median of 4 series of measurements (whose values span 0.6 eV), and the barrier for holes is 1.87 eV above the median of 6 series of measurements (whose values span 1.0 eV). In the check's Al₂Hf₂O₇ on Si, the insulator's conduction edge over the channel's valence edge is 0.76 eV below one group's measured value, and the barrier for holes is 1.77 eV above one group's measured value. In the check's AlLaO₃ on Si, the insulator's conduction edge over the channel's valence edge is within 0.1 eV of one group's measured value, and the barrier for holes is 0.36 eV above what follows from that group's gap of the insulator. In the check's Si₀.₆Hf₀.₄O₂ on Si, the insulator's conduction edge over the channel's valence edge is 0.28 eV above one group's measured value, and the barrier for holes is 1.22 eV above one group's measured value. In the check's SiO₂ on Si, the insulator's conduction edge over the channel's valence edge is 0.11 eV below the median of 3 series of measurements (whose values span 0.2 eV), and the barrier for holes is 1.13 eV above the median of 5 series of measurements (whose values span 0.5 eV). This design may miss by another amount.", "this_stack": {"electron_barrier_ev": 2.86, "hole_barrier_ev": 4.578, "r2scan_gap_at_one_k_point_ev": 0.284}, "mean_of_all_stacks": {"electron_barrier_ev": 2.239, "hole_barrier_ev": 5.199, "percent_with_a_gap": 80.0}, "partly_crystallised": false, "strongest_bragg_peak_of_the_cations": 0.183, "mean_atom_of_the_channel_faces": {"bonds_to_insulator_anions": 1.938, "bonds_to_insulator_cations": 0.0, "bonds_along_the_face": 0.0, "share_with_under_four_bonds": 0.062}, "largest_force_left_ev_angstrom": 0.162, "quench_ps": 13.8, "structure_from_learned_potential": {"lattice_angstrom": [[10.88, 0.0, 0.0], [0.0, 10.88, 0.0], [0.0, 0.0, 32.242]], "sites_fractional": [["Si", 0.0468, 0.0277, 0.4294], ["Si", 0.2544, 0.2359, 0.4344], ["Si", 0.0184, 0.5344, 0.4241], ["Si", 0.2294, 0.7359, 0.4223], ["Si", 0.535, 0.0163, 0.4252], ["Si", 0.7239, 0.2354, 0.4178], ["Si", 0.5412, 0.5302, 0.4245], ["Si", 0.732, 0.747, 0.4169], ["Si", 0.1335, 0.3764, 0.3884], ["Si", 0.3811, 0.1267, 0.3857], ["Si", 0.1314, 0.8842, 0.3807], ["Si", 0.3813, 0.6266, 0.3841], ["Si", 0.6241, 0.3817, 0.377], ["Si", 0.8867, 0.1256, 0.3857], ["Si", 0.6223, 0.8804, 0.3761], ["Si", 0.8782, 0.6324, 0.3789], ["Si", 0.005, 0.255, 0.3415], ["Si", 0.2581, 0.0055, 0.339], ["Si", 0.0039, 0.7581, 0.3378], ["Si", 0.2534, 0.4995, 0.3411], ["Si", 0.4967, 0.2512, 0.3383], ["Si", 0.7589, 0.005, 0.3388], ["Si", 0.4958, 0.7509, 0.3375], ["Si", 0.7555, 0.503, 0.3368], ["Si", 0.125, 0.125, 0.2953], ["Si", 0.375, 0.375, 0.2953], ["Si", 0.125, 0.625, 0.2953], ["Si", 0.375, 0.875, 0.2953], ["Si", 0.625, 0.125, 0.2953], ["Si", 0.875, 0.375, 0.2953], ["Si", 0.625, 0.625, 0.2953], ["Si", 0.875, 0.875, 0.2953], ["Si", 0.0, 0.0, 0.2531], ["Si", 0.25, 0.25, 0.2531], ["Si", 0.0, 0.5, 0.2531], ["Si", 0.25, 0.75, 0.2531], ["Si", 0.5, 0.0, 0.2531], ["Si", 0.75, 0.25, 0.2531], ["Si", 0.5, 0.5, 0.2531], ["Si", 0.75, 0.75, 0.2531], ["Si", 0.125, 0.375, 0.2109], ["Si", 0.375, 0.125, 0.2109], ["Si", 0.125, 0.875, 0.2109], ["Si", 0.375, 0.625, 0.2109], ["Si", 0.625, 0.375, 0.2109], ["Si", 0.875, 0.125, 0.2109], ["Si", 0.625, 0.875, 0.2109], ["Si", 0.875, 0.625, 0.2109], ["Si", 0.0, 0.25, 0.1687], ["Si", 0.25, 0.0, 0.1687], ["Si", 0.0, 0.75, 0.1687], ["Si", 0.25, 0.5, 0.1687], ["Si", 0.5, 0.25, 0.1687], ["Si", 0.75, 0.0, 0.1687], ["Si", 0.5, 0.75, 0.1687], ["Si", 0.75, 0.5, 0.1687], ["Si", 0.125, 0.125, 0.1265], ["Si", 0.375, 0.375, 0.1265], ["Si", 0.125, 0.625, 0.1265], ["Si", 0.375, 0.875, 0.1265], ["Si", 0.625, 0.125, 0.1265], ["Si", 0.875, 0.375, 0.1265], ["Si", 0.625, 0.625, 0.1265], ["Si", 0.875, 0.875, 0.1265], ["Si", 0.0006, 0.0032, 0.0834], ["Si", 0.2512, 0.2456, 0.084], ["Si", 0.999, 0.5034, 0.0847], ["Si", 0.2389, 0.7588, 0.0863], ["Si", 0.5054, 0.996, 0.0841], ["Si", 0.7464, 0.2549, 0.0841], ["Si", 0.5035, 0.5007, 0.0862], ["Si", 0.7498, 0.7476, 0.0843], ["Si", 0.1223, 0.3744, 0.0432], ["Si", 0.3857, 0.1248, 0.0429], ["Si", 0.1255, 0.8824, 0.0395], ["Si", 0.3674, 0.6282, 0.0512], ["Si", 0.6309, 0.3872, 0.0413], ["Si", 0.8633, 0.1204, 0.0421], ["Si", 0.6232, 0.8645, 0.0406], ["Si", 0.8821, 0.6327, 0.0421], ["Si", 0.9595, 0.2828, 0.0096], ["Si", 0.2806, 0.9847, 0.0009], ["Si", 0.982, 0.7754, 0.9977], ["Si", 0.2743, 0.4842, 0.0087], ["Si", 0.4879, 0.2756, 0.0031], ["Si", 0.7614, 0.974, 0.999], ["Si", 0.464, 0.7581, 0.0046], ["Si", 0.7729, 0.4995, 0.9991], ["O", 0.6631, 0.6087, 0.7428], ["O", 0.1687, 0.8268, 0.8926], ["O", 0.794, 0.6889, 0.5884], ["O", 0.6042, 0.282, 0.5236], ["Si", 0.8973, 0.296, 0.7415], ["Al", 0.3878, 0.2487, 0.6314], ["O", 0.878, 0.5302, 0.6497], ["O", 0.0713, 0.8012, 0.7876], ["O", 0.4812, 0.9001, 0.654], ["O", 0.7829, 0.4573, 0.5232], ["O", 0.2503, 0.7831, 0.6423], ["Si", 0.8762, 0.661, 0.6282], ["O", 0.9256, 0.9837, 0.686], ["Al", 0.7564, 0.7898, 0.5493], ["O", 0.489, 0.3055, 0.7827], ["O", 0.6411, 0.6393, 0.4364], ["Al", 0.4677, 0.2848, 0.91], ["O", 0.2274, 0.5385, 0.5861], ["O", 0.5352, 0.2395, 0.9578], ["Al", 0.315, 0.774, 0.8707], ["Si", 0.4989, 0.0281, 0.6789], ["O", 0.2622, 0.5522, 0.9635], ["O", 0.8772, 0.882, 0.9901], ["O", 0.4816, 0.6649, 0.9651], ["O", 0.1282, 0.5475, 0.7887], ["O", 0.8474, 0.9275, 0.5372], ["Si", 0.5958, 0.3263, 0.8165], ["O", 0.9084, 0.1753, 0.8445], ["Al", 0.3527, 0.5311, 0.6871], ["Al", 0.7889, 0.0933, 0.8034], ["Si", 0.792, 0.8656, 0.8757], ["Al", 0.6822, 0.1796, 0.6324], ["O", 0.6755, 0.9725, 0.783], ["O", 0.7141, 0.1144, 0.5807], ["O", 0.1083, 0.033, 0.8265], ["Si", 0.4414, 0.0073, 0.8623], ["O", 0.0199, 0.341, 0.7653], ["O", 0.151, 0.7626, 0.5395], ["Si", 0.3966, 0.4263, 0.779], ["O", 0.4182, 0.5194, 0.7391], ["Si", 0.1385, 0.7047, 0.6588], ["Al", 0.9003, 0.559, 0.8453], ["O", 0.3473, 0.6412, 0.5231], ["O", 0.129, 0.3269, 0.8349], ["O", 0.7781, 0.2978, 0.637], ["O", 0.6982, 0.032, 0.9597], ["O", 0.2392, 0.0512, 0.958], ["O", 0.3691, 0.635, 0.8929], ["O", 0.3091, 0.2548, 0.9166], ["Si", 0.3897, 0.5763, 0.9383], ["O", 0.61, 0.8395, 0.5371], ["O", 0.0549, 0.77, 0.6939], ["O", 0.4205, 0.4341, 0.5518], ["Al", 0.0691, 0.1837, 0.8448], ["Si", 0.7525, 0.3197, 0.5061], ["O", 0.507, 0.0652, 0.5402], ["Al", 0.4912, 0.5189, 0.8681], ["Si", 0.0218, 0.0955, 0.6959], ["Al", 0.8667, 0.0883, 0.5545], ["O", 0.1246, 0.6355, 0.4366], ["O", 0.7752, 0.7854, 0.8343], ["O", 0.2483, 0.2638, 0.6035], ["Al", 0.6739, 0.0974, 0.9115], ["Al", 0.0998, 0.194, 0.6133], ["Si", 0.7544, 0.5176, 0.766], ["O", 0.0756, 0.0622, 0.7412], ["Al", 0.0203, 0.7298, 0.9006], ["O", 0.3012, 0.0483, 0.8758], ["O", 0.7552, 0.2364, 0.9079], ["O", 0.7272, 0.5743, 0.9586], ["O", 0.0105, 0.9516, 0.4707], ["O", 0.7534, 0.3271, 0.4566], ["Al", 0.9062, 0.3737, 0.6498], ["Si", 0.372, 0.5675, 0.566], ["O", 0.4863, 0.0119, 0.7296], ["O", 0.2648, 0.3652, 0.7696], ["O", 0.5359, 0.3513, 0.8627], ["O", 0.4611, 0.0107, 0.8124], ["O", 0.2677, 0.7249, 0.8229], ["O", 0.9474, 0.2403, 0.6968], ["Si", 0.5036, 0.9274, 0.5193], ["O", 0.0285, 0.7178, 0.955], ["Al", 0.2058, 0.4191, 0.625], ["Al", 0.7936, 0.8513, 0.7849], ["O", 0.4362, 0.6515, 0.6007], ["O", 0.895, 0.9717, 0.7988], ["Si", 0.5283, 0.946, 0.7717], ["O", 0.3302, 0.2823, 0.4757], ["Al", 0.5181, 0.6671, 0.7354], ["O", 0.4433, 0.8679, 0.8781], ["O", 0.6308, 0.1291, 0.4367], ["O", 0.8727, 0.6256, 0.8958], ["Si", 0.2438, 0.1258, 0.9142], ["Si", 0.2801, 0.7731, 0.5151], ["Al", 0.8944, 0.8602, 0.4883], ["O", 0.1464, 0.1329, 0.4454], ["O", 0.9949, 0.5441, 0.5481], ["O", 0.5205, 0.1111, 0.8899], ["O", 0.815, 0.4183, 0.7331], ["O", 0.3737, 0.8707, 0.9901], ["O", 0.2723, 0.7978, 0.4659], ["O", 0.8589, 0.5806, 0.7942], ["O", 0.8717, 0.3857, 0.9886], ["O", 0.4445, 0.6669, 0.685], ["O", 0.8358, 0.2076, 0.5198], ["Si", 0.8113, 0.2736, 0.864], ["Si", 0.8941, 0.5546, 0.5124], ["O", 0.0557, 0.3544, 0.6296], ["O", 0.3694, 0.8786, 0.5336], ["Si", 0.1334, 0.398, 0.7904], ["O", 0.3749, 0.3758, 0.0022], ["O", 0.8409, 0.7717, 0.6589], ["O", 0.3536, 0.4015, 0.6541], ["O", 0.4558, 0.4528, 0.9221], ["Al", 0.0476, 0.9596, 0.7813], ["O", 0.9926, 0.1236, 0.5831], ["O", 0.0362, 0.6825, 0.6186], ["O", 0.6966, 0.2201, 0.8297], ["O", 0.7868, 0.8439, 0.4499], ["O", 0.5054, 0.9487, 0.4694], ["O", 0.6737, 0.4416, 0.8011], ["O", 0.5335, 0.2302, 0.6031], ["O", 0.8214, 0.1918, 0.7631], ["O", 0.5105, 0.7991, 0.7662], ["O", 0.047, 0.6452, 0.8522], ["O", 0.728, 0.7929, 0.9152], ["Al", 0.0888, 0.9585, 0.8748], ["O", 0.195, 0.5658, 0.6715], ["O", 0.9494, 0.5099, 0.4683], ["O", 0.5074, 0.4673, 0.4678], ["O", 0.1179, 0.1166, 0.6599], ["O", 0.4004, 0.1328, 0.6663], ["O", 0.4185, 0.5096, 0.8195], ["Al", 0.4429, 0.3693, 0.5024], ["Al", 0.1038, 0.6382, 0.5685], ["Si", 0.9168, 0.8368, 0.6955], ["O", 0.6295, 0.589, 0.8823], ["Si", 0.5877, 0.1715, 0.5595], ["O", 0.7381, 0.0023, 0.8723], ["O", 0.8636, 0.4077, 0.8595], ["O", 0.6359, 0.0817, 0.67], ["O", 0.0985, 0.1187, 0.8981], ["Al", 0.4109, 0.764, 0.6406], ["O", 0.8497, 0.8074, 0.738], ["Si", 0.1325, 0.6843, 0.8098], ["O", 0.8528, 0.7037, 0.5104], ["O", 0.9449, 0.8774, 0.8868], ["Si", 0.7306, 0.6422, 0.9129]]}, "structure_after_r2scan": {"lattice_angstrom": [[10.88, 0.0, 0.0], [0.0, 10.88, 0.0], [0.0, 0.0, 32.242]], "sites_fractional": [["Si", 0.0416, 0.0212, 0.426], ["Si", 0.248, 0.231, 0.4298], ["Si", 0.0139, 0.5287, 0.4204], ["Si", 0.2257, 0.7306, 0.4198], ["Si", 0.5297, 0.0104, 0.4218], ["Si", 0.721, 0.2289, 0.4153], ["Si", 0.5382, 0.5246, 0.4217], ["Si", 0.7291, 0.7419, 0.414], ["Si", 0.13, 0.3726, 0.3862], ["Si", 0.3782, 0.1227, 0.3836], ["Si", 0.13, 0.8802, 0.3788], ["Si", 0.3789, 0.6232, 0.3829], ["Si", 0.6227, 0.3774, 0.3754], ["Si", 0.8844, 0.122, 0.3843], ["Si", 0.6199, 0.8762, 0.374], ["Si", 0.8756, 0.629, 0.3768], ["Si", 0.0027, 0.2519, 0.3402], ["Si", 0.2559, 0.0031, 0.3376], ["Si", 0.0022, 0.7553, 0.3366], ["Si", 0.2512, 0.4977, 0.34], ["Si", 0.4949, 0.2483, 0.3372], ["Si", 0.7567, 0.0032, 0.3378], ["Si", 0.4931, 0.7473, 0.3364], ["Si", 0.7529, 0.5005, 0.3357], ["Si", 0.125, 0.125, 0.2953], ["Si", 0.375, 0.375, 0.2953], ["Si", 0.125, 0.625, 0.2953], ["Si", 0.375, 0.875, 0.2953], ["Si", 0.625, 0.125, 0.2953], ["Si", 0.875, 0.375, 0.2953], ["Si", 0.625, 0.625, 0.2953], ["Si", 0.875, 0.875, 0.2953], ["Si", 0.0, 0.0, 0.2531], ["Si", 0.25, 0.25, 0.2531], ["Si", 0.0, 0.5, 0.2531], ["Si", 0.25, 0.75, 0.2531], ["Si", 0.5, 0.0, 0.2531], ["Si", 0.75, 0.25, 0.2531], ["Si", 0.5, 0.5, 0.2531], ["Si", 0.75, 0.75, 0.2531], ["Si", 0.125, 0.375, 0.2109], ["Si", 0.375, 0.125, 0.2109], ["Si", 0.125, 0.875, 0.2109], ["Si", 0.375, 0.625, 0.2109], ["Si", 0.625, 0.375, 0.2109], ["Si", 0.875, 0.125, 0.2109], ["Si", 0.625, 0.875, 0.2109], ["Si", 0.875, 0.625, 0.2109], ["Si", 0.0, 0.25, 0.1687], ["Si", 0.25, 0.0, 0.1687], ["Si", 0.0, 0.75, 0.1687], ["Si", 0.25, 0.5, 0.1687], ["Si", 0.5, 0.25, 0.1687], ["Si", 0.75, 0.0, 0.1687], ["Si", 0.5, 0.75, 0.1687], ["Si", 0.75, 0.5, 0.1687], ["Si", 0.125, 0.125, 0.1265], ["Si", 0.375, 0.375, 0.1265], ["Si", 0.125, 0.625, 0.1265], ["Si", 0.375, 0.875, 0.1265], ["Si", 0.625, 0.125, 0.1265], ["Si", 0.875, 0.375, 0.1265], ["Si", 0.625, 0.625, 0.1265], ["Si", 0.875, 0.875, 0.1265], ["Si", 0.0009, 0.0012, 0.0826], ["Si", 0.251, 0.2446, 0.0838], ["Si", 0.9966, 0.5045, 0.0845], ["Si", 0.2405, 0.7562, 0.0853], ["Si", 0.5047, 0.9948, 0.0833], ["Si", 0.7465, 0.2541, 0.0831], ["Si", 0.5034, 0.4999, 0.0856], ["Si", 0.7484, 0.7477, 0.0837], ["Si", 0.1207, 0.374, 0.0431], ["Si", 0.3813, 0.1203, 0.0416], ["Si", 0.1228, 0.8763, 0.0379], ["Si", 0.3673, 0.6242, 0.0493], ["Si", 0.6261, 0.382, 0.0399], ["Si", 0.8601, 0.1138, 0.0404], ["Si", 0.6204, 0.8609, 0.0388], ["Si", 0.877, 0.6296, 0.0406], ["Si", 0.9514, 0.2848, 0.012], ["Si", 0.2782, 0.9777, 0.9993], ["Si", 0.9777, 0.7692, 0.9956], ["Si", 0.2728, 0.4791, 0.0071], ["Si", 0.4828, 0.2688, 0.0013], ["Si", 0.759, 0.9664, 0.996], ["Si", 0.4613, 0.7533, 0.0017], ["Si", 0.7673, 0.494, 0.9981], ["O", 0.6513, 0.5845, 0.7359], ["O", 0.1582, 0.8092, 0.8888], ["O", 0.7882, 0.6759, 0.5839], ["O", 0.6004, 0.273, 0.5211], ["Si", 0.8858, 0.2733, 0.74], ["Al", 0.3778, 0.2328, 0.6293], ["O", 0.8627, 0.5131, 0.6452], ["O", 0.0616, 0.784, 0.7826], ["O", 0.467, 0.8822, 0.6509], ["O", 0.7774, 0.45, 0.5199], ["O", 0.2377, 0.7608, 0.6383], ["Si", 0.8651, 0.6449, 0.6246], ["O", 0.9177, 0.9648, 0.6831], ["Al", 0.7505, 0.7799, 0.5457], ["O", 0.4728, 0.2855, 0.7817], ["O", 0.6385, 0.6335, 0.4328], ["Al", 0.4587, 0.2769, 0.909], ["O", 0.219, 0.522, 0.5833], ["O", 0.527, 0.2284, 0.9555], ["Al", 0.3037, 0.7569, 0.867], ["Si", 0.4895, 0.0088, 0.6761], ["O", 0.257, 0.5474, 0.9616], ["O", 0.8765, 0.878, 0.9849], ["O", 0.4769, 0.6615, 0.961], ["O", 0.1117, 0.5308, 0.7854], ["O", 0.8409, 0.9186, 0.534], ["Si", 0.5826, 0.31, 0.8144], ["O", 0.8987, 0.1632, 0.841], ["Al", 0.3411, 0.5116, 0.6858], ["Al", 0.7776, 0.0735, 0.8029], ["Si", 0.7837, 0.8506, 0.8727], ["Al", 0.6722, 0.162, 0.6297], ["O", 0.665, 0.9521, 0.781], ["O", 0.706, 0.1028, 0.5772], ["O", 0.0965, 0.017, 0.8249], ["Si", 0.4314, 0.9911, 0.8593], ["O", 0.0083, 0.319, 0.7637], ["O", 0.1453, 0.7515, 0.5379], ["Si", 0.3831, 0.408, 0.7777], ["O", 0.4072, 0.4993, 0.7372], ["Si", 0.1264, 0.6845, 0.6562], ["Al", 0.8801, 0.5508, 0.8418], ["O", 0.3391, 0.6282, 0.5207], ["O", 0.1187, 0.3115, 0.8333], ["O", 0.7709, 0.2776, 0.6347], ["O", 0.6966, 0.0175, 0.9551], ["O", 0.2345, 0.0407, 0.9556], ["O", 0.3614, 0.6211, 0.8897], ["O", 0.3011, 0.2431, 0.9116], ["Si", 0.3841, 0.5692, 0.9362], ["O", 0.6053, 0.8297, 0.5317], ["O", 0.0426, 0.7494, 0.6909], ["O", 0.4126, 0.421, 0.5483], ["Al", 0.0595, 0.1681, 0.8435], ["Si", 0.7471, 0.3112, 0.5042], ["O", 0.5014, 0.0571, 0.5351], ["Al", 0.4811, 0.506, 0.8662], ["Si", 0.013, 0.077, 0.6939], ["Al", 0.8589, 0.0787, 0.552], ["O", 0.1183, 0.6314, 0.4321], ["O", 0.771, 0.7671, 0.8315], ["O", 0.2383, 0.2491, 0.6014], ["Al", 0.6662, 0.082, 0.9076], ["Al", 0.0904, 0.1794, 0.6118], ["Si", 0.7417, 0.4977, 0.7615], ["O", 0.068, 0.0425, 0.7387], ["Al", 0.0091, 0.7136, 0.8984], ["O", 0.2917, 0.0332, 0.873], ["O", 0.7458, 0.2221, 0.904], ["O", 0.7175, 0.5617, 0.9563], ["O", 0.006, 0.944, 0.4671], ["O", 0.7472, 0.3191, 0.4546], ["Al", 0.8954, 0.3574, 0.6491], ["Si", 0.3627, 0.5528, 0.5636], ["O", 0.4798, 0.992, 0.7267], ["O", 0.2502, 0.3505, 0.7672], ["O", 0.5267, 0.3376, 0.8608], ["O", 0.4484, 0.994, 0.8089], ["O", 0.2543, 0.7048, 0.8196], ["O", 0.9375, 0.2194, 0.6951], ["Si", 0.4974, 0.918, 0.5154], ["O", 0.0201, 0.7076, 0.9526], ["Al", 0.1957, 0.4042, 0.6235], ["Al", 0.7854, 0.8335, 0.782], ["O", 0.4281, 0.636, 0.5981], ["O", 0.8856, 0.9547, 0.795], ["Si", 0.5184, 0.9266, 0.7693], ["O", 0.3235, 0.2781, 0.4709], ["Al", 0.5066, 0.6468, 0.7328], ["O", 0.4325, 0.8501, 0.873], ["O", 0.6271, 0.1217, 0.4329], ["O", 0.8618, 0.6115, 0.8936], ["Si", 0.2374, 0.1129, 0.9118], ["Si", 0.2742, 0.7619, 0.5136], ["Al", 0.8904, 0.853, 0.4855], ["O", 0.1412, 0.1274, 0.4406], ["O", 0.9926, 0.5329, 0.5429], ["O", 0.5136, 0.0916, 0.8863], ["O", 0.8067, 0.3972, 0.7296], ["O", 0.3722, 0.866, 0.9858], ["O", 0.2651, 0.7882, 0.4643], ["O", 0.8431, 0.5647, 0.7897], ["O", 0.8687, 0.3815, 0.9859], ["O", 0.4298, 0.6482, 0.6831], ["O", 0.8313, 0.1986, 0.5171], ["Si", 0.8005, 0.2613, 0.8603], ["Si", 0.8888, 0.5461, 0.5085], ["O", 0.0453, 0.3392, 0.6285], ["O", 0.3648, 0.8679, 0.5308], ["Si", 0.1191, 0.3815, 0.7888], ["O", 0.3693, 0.3688, 0.9969], ["O", 0.8313, 0.7572, 0.6547], ["O", 0.3447, 0.385, 0.6518], ["O", 0.4485, 0.4438, 0.9199], ["Al", 0.0394, 0.9433, 0.7796], ["O", 0.9861, 0.111, 0.5801], ["O", 0.0255, 0.6625, 0.6158], ["O", 0.6857, 0.2057, 0.8266], ["O", 0.7832, 0.8392, 0.4469], ["O", 0.4976, 0.9395, 0.4652], ["O", 0.6579, 0.4224, 0.7955], ["O", 0.5236, 0.2158, 0.6001], ["O", 0.8077, 0.1693, 0.7607], ["O", 0.5008, 0.7793, 0.7632], ["O", 0.0295, 0.6332, 0.8483], ["O", 0.7157, 0.7799, 0.9115], ["Al", 0.0798, 0.9434, 0.8737], ["O", 0.1832, 0.5447, 0.6684], ["O", 0.9415, 0.5023, 0.4638], ["O", 0.5033, 0.4602, 0.4648], ["O", 0.108, 0.0988, 0.6575], ["O", 0.3931, 0.1156, 0.6634], ["O", 0.4069, 0.4929, 0.8175], ["Al", 0.4345, 0.3626, 0.4985], ["Al", 0.0975, 0.6251, 0.5661], ["Si", 0.9055, 0.8184, 0.6927], ["O", 0.6232, 0.5739, 0.8785], ["Si", 0.5803, 0.1617, 0.5563], ["O", 0.7317, 0.9886, 0.8666], ["O", 0.849, 0.3962, 0.854], ["O", 0.6266, 0.0587, 0.6654], ["O", 0.0906, 0.1041, 0.8961], ["Al", 0.399, 0.7448, 0.6386], ["O", 0.8336, 0.7882, 0.7342], ["Si", 0.1178, 0.6676, 0.8067], ["O", 0.8486, 0.6955, 0.5064], ["O", 0.9353, 0.8624, 0.884], ["Si", 0.7196, 0.6288, 0.9109]]}, "definitions": "The barrier for holes is the channel's valence edge less the insulator's, and that for electrons is the insulator's conduction edge less the channel's. By our own rule, the glass's valence edge passes over one filled level for every 20 anions, which in oxides usually puts it 0.2 to 0.7 eV under the highest, and with nitrogen can put it further. Its conduction edge passes over up to as many empty levels that are spread over fewer than ten atoms.", "run_times": ["r²SCAN and HSE06 on the channel's crystal in our DFT code (8 atoms): 26 s on 16 vCPUs (Intel Xeon).", "melt, quench and vibrations of the glass with PET-MAD, 6 runs (121 atoms): 1,973 to 2,787 s each on 4 vCPUs (AMD EPYC).", "r²SCAN relaxation of the glass in our DFT code, 6 runs (121 atoms): 88 to 274 s each on 16 vCPUs (AMD EPYC).", "levels of the glass in our DFT code, once with HSE06 and twice with dielectric-dependent PBE0, 6 runs (121 atoms): 221 to 248 s each on 16 vCPUs (AMD EPYC).", "melt and quench of the insulator on the channel with PET-MAD, 10 runs (236 atoms): 491 to 3,204 s each on 16 vCPUs (AMD EPYC, Intel Xeon).", "r²SCAN relaxation of the stack in our DFT code, 10 runs (236 atoms): 77 to 493 s each on 16 vCPUs (AMD EPYC, Intel Xeon)."]}